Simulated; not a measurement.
{"formula": "Ca2Au5Ga2", "space_group": "P4/mmm", "property": "Mössbauer parameters", "of": {"nucleus": "197Au"}, "method": {"name": "r²SCAN", "program": "dft", "known_error": "Those of linear gold(I) were 11 to 38% too small, and those of square-planar gold(III) up to 1.9 mm/s off, most of all where the measured one is near zero."}, "notes": ["Spin–orbit coupling is left out, which can move the gradients at and beside Au. In our tests it moved some heavy elements' by next to nothing, and Bi's in Bi₂Se₃ by over half.", "Where the asymmetry is near 1, the signs and Vzz's axis say little.", "The line was fitted to shifts from −1.47 to +2.45 mm/s, so one outside that range may be further off."], "caution": "Some of these results are doubtful; see the notes after them.", "structure": {"cell": {"a": 4.468, "c": 9.04}, "sites": [["Ca", "1a", 0, 0, 0], ["Ca", "1b", 0, 0, 0.5], ["Au", "1c", 0.5, 0.5, 0], ["Au", "4i", 0, 0.5, 0.2257], ["Ga", "2h", 0.5, 0.5, 0.3624]], "relaxed_in": "r²SCAN", "starting_structure": "a calculated one from the Alexandria database"}, "values": {"sites": {"Au1": {"isomer_shift_mm_per_s": null, "quadrupole_splitting_mm_per_s": -0.23, "Vzz_1e21_V_per_m2": -2.16, "asymmetry": 0, "Vzz_axis": "along c (towards a neighbouring Ga)"}, "Au2": {"isomer_shift_mm_per_s": null, "quadrupole_splitting_mm_per_s": -1.54, "Vzz_1e21_V_per_m2": -13.0, "asymmetry": 0.86, "Vzz_axis": "at right angles to c"}}}, "ground_state": {"method": "r²SCAN", "program": "dft", "energy_above_hull_meV_per_atom": 60, "magnetic_order": "none"}, "notes_on_the_results": {"notes": ["The parameters are for atoms at rest. Velocities are for the γ ray of 77.3 keV. The splitting has the sign of eQVzz, for the ground level's tabulated quadrupole moment Q of +547 mb (Stone, IAEA, INDC(NDS)-0833, 2021). A site's number counts its element's sites in the structure's order.", "At Au1 the isomer shift comes out as +2.21 mm/s.", "At Au1, a coarser mesh of k-points changes the quadrupole splitting by 0.02 mm/s.", "At Au2 the isomer shift comes out as +3.73 mm/s.", "By Löwdin's projections in the DFT code, Au1's d orbitals hold 9.70 electrons, and dxy + dx²−y² − (dxz + dyz)/2 − dz² is 0.00, with z along the axis of Vzz; Au2's d orbitals hold 9.66 electrons, and dxy + dx²−y² − (dxz + dyz)/2 − dz² is +0.06, with z along the axis of Vzz. These counts move charge from anions to cations, so they compare only between sites with like neighbours, and to about 0.03 electron. A positive imbalance makes Vzz more positive, but uneven p orbitals, which aren't counted, often outweigh it.", "The isomer shift is against a source in Pt, from the density at the nucleus by a straight line that is fitted to the measured shifts of 12 sites. It misses those by nearly a fifth of their range, so the shift isn't given as a value."]}, "run_times": {"this_property": ["r²SCAN single point with electric field gradients (9 atoms, 2,250 k-points): 46 s on 4 vCPUs (Intel Xeon).", "r²SCAN single point with electric field gradients on a coarser k-mesh as a check (9 atoms, 980 k-points): 64 s on 4 vCPUs (Intel Xeon).", "r²SCAN single point (9 atoms, 486 k-points): 28 s on 4 vCPUs (AMD EPYC).", "Together these used 9.2 vCPU-minutes."]}}